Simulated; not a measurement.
{"formula": "Zr5Sb4", "space_group": "P6_3/mcm", "property": "Raman spectrum", "method": {"name": "harmonic modes at Γ, from force constants by perturbation theory in r²SCAN", "program": "The DFT code, with our own scripts for the modes and their symmetries", "known_error": "In our tests on 8 metals, half of 23 measured Raman lines were met within 2.1%, but three were 13 to 15% off."}, "notes": ["Only a few kinds of bond are examined in naming a mode's motion, so it may also stretch others.", "The lines' areas aren't calculated.", "The k-points can move a metal's low modes far: in our tests a denser mesh raised one by half in one metal, and made a large imaginary one real in another.", "The values leave out spin–orbit coupling."], "caution": "Some of these results are doubtful; see the notes after them.", "structure": {"cell": {"a": 8.821, "c": 5.942}, "sites": [["Zr", "4d", "1/3", "2/3", 0], ["Zr", "6g", 0.2807, 0, 0.25], ["Sb", "2b", 0, 0, 0], ["Sb", "6g", 0.6105, 0, 0.25]], "relaxed_in": "r²SCAN", "starting_structure": "a calculated one from the Materials Project"}, "values": {"lines_allowed_by_symmetry": 10, "strongest_line_cm-1": null, "strongest_line_percent_of_area": null, "strongest_line_efficiency_1e-9_per_cm_per_sr": null, "total_efficiency_1e-9_per_cm_per_sr": null, "lines": [{"frequency_cm-1": 95, "symmetry": "E2g", "kinetic_energy_and_motion": "Zr 71%, Sb 29%"}, {"frequency_cm-1": 101, "symmetry": "E1g", "kinetic_energy_and_motion": "Sb 60%, Zr 40%; stretches Sb–Sb"}, {"frequency_cm-1": 116, "symmetry": "E2g", "kinetic_energy_and_motion": "Sb 50%, Zr 50%"}, {"frequency_cm-1": 123, "symmetry": "A1g", "kinetic_energy_and_motion": "Sb 78%, Zr 22%"}, {"frequency_cm-1": 139, "symmetry": "E2g", "kinetic_energy_and_motion": "Zr 50%, Sb 50%; stretches Zr–Sb"}, {"frequency_cm-1": 140, "symmetry": "E1g", "kinetic_energy_and_motion": "Zr 96%"}, {"frequency_cm-1": 152, "symmetry": "E2g", "kinetic_energy_and_motion": "Zr 52%, Sb 48%; stretches Zr–Sb"}, {"frequency_cm-1": 167, "symmetry": "E1g", "kinetic_energy_and_motion": "Zr 65%, Sb 35%; stretches Zr–Sb"}, {"frequency_cm-1": 206, "symmetry": "E2g", "kinetic_energy_and_motion": "Zr 77%, Sb 23%; stretches Zr–Sb"}, {"frequency_cm-1": 222, "symmetry": "A1g", "kinetic_energy_and_motion": "Zr 78%, Sb 22%; stretches Zr–Sb"}], "optical_modes_by_where_symmetry_allows_them": {"Raman": "2A1g + 3E1g + 5E2g", "infrared": "3A2u + 5E1u", "neither Raman nor infrared": "3A2g + B1g + 4B1u + 2B2g + 2B2u + 4E2u"}}, "ground_state": {"method": "r²SCAN", "program": "dft", "energy_above_hull_meV_per_atom": 49, "magnetic_order": "none"}, "notes_on_the_results": {"notes": ["In r²SCAN the crystal has no gap, so any laser would be in resonance.", "A separate calculation of its harmonic spectrum, by frozen waves, found no imaginary mode at its own wavevectors."]}, "run_times": {"this_property": ["r²SCAN DFPT Γ-point phonons with their ground state (18 atoms, 324 k-points): 96 min on 16 vCPUs (Intel Xeon)."]}}